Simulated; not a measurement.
{"formula": "MgHg2F6", "space_group": "P4_2/mnm", "property": "relaxed structure and formation energy", "method": {"name": "r²SCAN", "program": "our DFT code", "known_error": "On oxides and halides in our tests, it missed measured formation enthalpies by 0.07 eV per atom and volumes by 1% on average. Its competing phases and elements may have used any of our builds. Put on one zero, their energies agreed within 0.13 meV per atom in nine of ten, but about one magnetic run in fifty ended in another state."}, "notes": ["A learned potential took the relaxation's first steps, and DFT finished it. No distortion of lower symmetry was looked for, except any that an order of spins or orbitals brings, so the crystal may be unstable against one.", "The values with spin–orbit coupling rest on a further run, with no atom moved. All the others leave it out. In our tests on six compounds, our DFT code and VASP differed by 0.01 eV per atom on average in the coupling's effect on the formation energy.", "The hull is built from a list of measured and predicted phases of these elements, in the same method. Most of those were relaxed by a learned potential and then loosely by DFT, which in a few left the potential's cell as it was.", "A label such as F1 counts that element's sites, in the structure's order.", "The formation energy is relative to hcp Mg, solid Hg and F₂ molecules.", "Our list of phases has no other structure of this formula, so none was compared.", "The gap of a halide in r²SCAN is typically 25 to 35% too narrow, by our tests.", "With spin–orbit coupling a gap in r²SCAN is usually too narrow, so it needn't be nearer the real one than the gap without."], "values": {"formation_energy_eV_per_atom": -2.301, "energy_above_hull_meV_per_atom": 53, "cohesive_energy_eV_per_atom": 3.18, "band_gap_eV": 2.24, "gap_is_direct": false, "least_direct_gap_eV": 2.5, "density_g_per_cm3": 6.85, "volume_Å3_per_atom": 14.54, "magnetic_order": "none", "formation_energy_with_spin_orbit_eV_per_atom": -2.287, "band_gap_with_spin_orbit_eV": 2.13, "least_direct_gap_with_spin_orbit_eV": 2.29, "dimensions_of_bonding": 3, "is_polar": false, "nearest_neighbours_Å": {"Mg–F": 1.99, "Hg–F": 2.26}, "neighbours": {"Mg": "6 F (2 at 1.99 and 4 at 2.00 Å) [MgF₆ octahedron, angles 81 to 99°]", "Hg": "6 F (2 at 2.26, 2 at 2.32 and 2 at 2.34 Å) [HgF₆ octahedron, angles 68 to 104°]", "F1": "1 Mg at 1.99 Å and 2 Hg at 2.32 Å", "F2": "1 Mg at 2.00 Å and 2 Hg at 2.26 and 2.34 Å"}, "shortest_distances_of_other_pairs_Å": {"Hg–Hg": 3.43, "Mg–Hg": 3.46}, "lowest_mixture_of_other_formulas": [{"formula": "HgF2", "space_group": "Fm-3m", "share_of_atoms": 0.667, "formation_energy_eV_per_atom": -1.614, "structure_is_from": "the Materials Project"}, {"formula": "MgF2", "space_group": "P4_2/mnm", "share_of_atoms": 0.333, "formation_energy_eV_per_atom": -3.835, "structure_is_from": "the Materials Project"}], "energy_above_that_mixture_meV_per_atom": 53}, "structure": {"cell": {"a": 5.026, "c": 10.361}, "sites": [["Mg", "2a", 0, 0, 0], ["Hg", "4e", 0, 0, 0.3343], ["F", "4f", 0.28, 0.28, 0], ["F", "8j", 0.3165, 0.3165, 0.3531]], "relaxed_in": "r²SCAN", "before_relaxation": {"source": "a calculated one from the Alexandria database", "space_group": "P4_2/mnm", "cell": {"a": 5.123, "c": 10.494}, "sites": [["Mg", "2a", 0, 0, 0], ["Hg", "4e", 0, 0, 0.3344], ["F", "4f", 0.2801, 0.2801, 0], ["F", "8j", 0.3173, 0.3173, 0.3528]]}}, "notes_on_the_results": {"notes": ["Through its 6 F, Mg shares edges with 2 Hg, and corners with 8 Hg. Through its 6 F, Hg shares edges with 1 Mg and 1 Hg, and corners with 4 Mg and 4 Hg (Hg–F–Hg 119°).", "The relaxed crystal is itself among the listed phases, one from Alexandria.", "No moments survive from a start with parallel spins.", "The band gap is indirect, from a point near k = (0.33, 0.17, 0) to Γ. The least direct gap lies at Γ. Here k is in the reciprocal axes of the conventional cell."]}, "run_times": {"relaxation_and_ground_state": ["The learned potential PET-MAD, first guess at the structure, which DFT may not use (18 atoms): 9 s on 4 vCPUs (Intel Xeon).", "Our DFT code, r²SCAN single point, 3 runs (18 atoms): from 11 s (32 k-points) to 24 s (75 k-points, spin-polarised) on 4 vCPUs (Intel Xeon), summing to 58 s.", "Our DFT code, r²SCAN relaxation (18 atoms, 75 k-points, 5 steps): 32 s on 16 vCPUs (Intel Xeon).", "Our DFT code, r²SCAN single point with band energies (18 atoms, 75 k-points, bands at 44 k-points): 13 s on 16 vCPUs (Intel Xeon).", "Our DFT code, r²SCAN single point with band energies (18 atoms, 75 k-points, bands at 13 k-points): 7 s on 4 vCPUs (Intel Xeon).", "Our DFT code, r²SCAN+SOC single point with band energies, 2 runs (18 atoms, 32 k-points): 11 s (bands at 13 k-points) and 14 s (with a search for the band edges over many further k-points) on 16 vCPUs (Intel Xeon).", "Together these used 24 vCPU-minutes."]}}